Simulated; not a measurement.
{"formula": "AlN", "space_group": "P6_3mc", "property": "point defect", "of": {"defect": "Ce on Al's site"}, "method": {"name": "r²SCAN supercell at one k-point, searched from several starting structures in PBEsol, corrected for its size, and set against HSE06's band edges, with the energies of the states that are stable or nearly so from a larger supercell of 156 atoms", "program": "VASP 6.6.1, with our DFT code for the band edges and the permittivity, and pydefect 0.10.1 for the correction", "known_error": "Levels of a 4f shell weren't checked against measurement, but in r²SCAN Eu's lay 1.1 and 2.9 eV nearer the valence band, in two crystals, than an empirical model of spectra puts them; formation energies were 0.5 eV off for Schottky and Frenkel pairs, nearly all in halides, and a like calculation of neutral oxygen vacancies was 0.8 eV off; those tests had no larger supercell."}, "notes": ["Charges from +1 to −3 were calculated, in a supercell of 64 atoms whose images lie 9.6 Å apart. There, at one mean-value k-point, away from Γ, VASP relaxed 21 defect structures with PBEsol, and then, with r²SCAN, the best at each charge that the defect held. A relaxation stops, often at its first step in the second functional, once it is predicted to gain under 4 meV more in the first or 8 meV in the second, and that gain is counted. One that runs out of steps may have up to 50 meV left. The size correction (after Kumagai and Oba) uses a static permittivity of 7.7 to 9.1 by axis.", "Where Ce has a partly filled d or f shell, its levels are less sure, since r²SCAN misplaces such a shell. Spin–orbit coupling is left out, though it is strong in the f shell of Ce.", "The remaining notes are on the crystal's structure and ground state.", "The gap in r²SCAN is typically 20 to 30% too narrow, by our tests."], "caution": "Some of these results are doubtful; see the notes after them.", "structure": {"cell": {"a": 3.107, "c": 4.979}, "sites": [["Al", "2b", "1/3", "2/3", 0], ["N", "2b", "1/3", "2/3", 0.3816]], "relaxed_in": "r²SCAN", "starting_structure": "a measured one from the Crystallography Open Database"}, "values": {"host_band_gap_eV": 5.6, "stable_charges": [1, 0, -1], "transition_levels": [{"charges": "+1/0", "above_valence_band_eV": 2.96, "below_conduction_band_eV": 2.64}, {"charges": "0/-1", "above_valence_band_eV": 5.49, "below_conduction_band_eV": 0.11}], "formation_energy_with_fermi_level_at_valence_band_top_eV": {"+1": 0.23, "0": 3.19, "-1": 8.68, "-2": 14.84}, "formation_energy_with_fermi_level_in_mid_gap_eV": 3.03, "growth_for_these_energies": {"favours_the_defect": "most", "chemical_potentials_from_elements_at_0_K_eV": {"Ce": -0.61, "Al": -0.47}, "in_equilibrium_with": ["solid CeN from the Materials Project"]}, "unpaired_electrons": {"+1": 0, "0": 1, "-1": 2}, "capture_of_a_carrier": {"charge_before": 0, "captures": "hole", "zero_phonon_line_eV": 2.96, "relaxation_energy_eV": 0.56, "mean_phonon_energy_meV": 85, "huang_rhys_factor": 6.7, "classical_barrier_to_nonradiative_capture_eV": 2.54, "emission_peak_if_radiative_eV": 2.39, "emission_width_at_300_K_eV": 0.53}}, "ground_state": {"method": "r²SCAN", "program": "our DFT code", "energy_above_hull_meV_per_atom": 0, "magnetic_order": "none"}, "notes_on_the_results": {"notes": ["Aligned by the mean electrostatic potential, HSE06's valence-band top lies 0.67 eV below r²SCAN's, and its conduction-band bottom 0.02 eV above r²SCAN's, whose gap is 4.91 eV with the supercell's settings. Unless it is said below, a deep level stays put while those edges move, so its depth changes by that edge's shift.", "With r²SCAN, VASP also relaxed the states that are stable or nearly so in a larger supercell, of 156 atoms whose images lie 12.3 Å apart, and corrected them likewise. That changed their energies by −0.04 eV at +1, −0.12 eV at 0 and +0.02 eV at −1. The results include those changes, while the structures, the relaxation that follows a capture and any other state's energy are the first cell's. Counting from the valence-band top, the first cell alone gave (+1/0) at 3.04 eV; (0/−1) at 5.35 eV. A still larger cell might move (0/−1) by up to as much again, either way.", "At a charge of +1, it has 4 N at 2.15 to 2.22 Å, where Al had 4 N at 1.89 Å. At a charge of 0, with one unpaired electron and 91% of the atoms' spin on one Ce, it has 4 N at 2.23 to 2.29 Å, where Al had 4 N at 1.89 Å. At a charge of −1, with two unpaired electrons and 86% of the atoms' spin on one Ce, it has 4 N at 2.25 to 2.34 Å, where Al had 4 N at 1.89 Å.", "At a charge of 0 the defect can capture a hole from the valence-band top, which frees 2.96 eV. The atoms then move, by 0.9 amu^½ Å in mass-weighted distance, and give 0.56 eV to phonons, so the emission peaks at 2.39 eV. Of that relaxation, 0.25 eV is the correction for the cell's size, mostly for the ions' polarisation beyond it. The motion and its forces are only those within the cell. By the forces that set off that motion, the phonons' mean energy is 85 meV, and so the Huang–Rhys factor is 6.7. That makes the band 0.51 eV wide at half its height in the cold, and 0.53 eV at 300 K. The two states' parabolas cross 2.5 eV up, which is the classical barrier to capture without light. Any error in HSE06's gap passes into these energies. Stiff modes rule the phonons' mean energy, so the Huang–Rhys factor is a lower bound. This isn't the light of a transition within Ce's own d or f shells, which wasn't calculated. In our tests in GaN, this method's emission peaks were 0.15 to 0.9 eV too low.", "With the Fermi level at the valence-band top, the formation energy is 21.57 eV at a charge of −3. By these runs that charge is never stable, and in a larger cell the defect may not keep it.", "N₂ is taken as no richer than at 1000 K and 1 bar, and all else is at 0 K. The supercell's shape and volume were held, and the strain around this Ce reaches its images, so the formation energies may be too high or too low.", "The level (0/−1) lies so near the conduction-band bottom that the charge −1 may not be stable. Each charge's spin was chosen at a k-point that splits degenerate levels, and in PBEsol unless another came close there, so a higher one may be the true one. Only the nearest neighbours are listed, so longer bonds may be left out. HSE06 often makes so wide a gap too narrow, by a few tenths of an eV or, in the widest, by over 2 eV, so levels may lie further from one edge or both than is given, and one just inside the true gap may be missed. The edges' error also passes into the formation energies of charged states, and of those with a shallow or localised carrier.", "The functionals r²SCAN, HSE06 and DD-RSH-CAM agree that this defect can turn positive (a donor level), but not on whether it can also turn negative (an acceptor level): in r²SCAN it is stable at a charge of +1, 0 and −1; in HSE06 and DD-RSH-CAM at +1 and 0. A level counts here however deep it is, and needn't dope the crystal. The one level that can be compared is (+1/0): r²SCAN, HSE06 and DD-RSH-CAM put it 53%, 46% and 49% of the way up their gaps, and differ by 7% of the gap. These results aren't independent: each hybrid starts from r²SCAN's structures and spins and tries no other charge, and r²SCAN takes HSE06's band edges.", "Across a series of dopants on Al's site in this crystal, r²SCAN, HSE06 and DD-RSH-CAM mostly agree on the trend of the levels that all three give as values. Among 11 dopants, 52 pairs of those levels have the same charges and lie at least 5% of the gap apart in some functional, and all three put 49 of these pairs in the same order. That leaves out any level that one of them doesn't settle, on which they may agree less. On whether a dopant can turn positive, negative, both or neither anywhere in the gap, they agree for 10 of the 13 whose stable charges all three give.", "The remaining notes are on the crystal's structure and ground state.", "Only estimates put some other structures of this formula higher, so one may still be lower. They rest partly on a stored DFT result in our DFT code's r²SCAN, and partly on structures that a learned potential relaxed, and DFT didn't."]}, "run_times": {"this_property": ["Our DFT code, r²SCAN single point (4 atoms, 320 k-points): 4 s on 4 vCPUs (AMD EPYC).", "Our DFT code, HSE06 single point (4 atoms, 144 k-points): 3 s on 16 vCPUs (AMD EPYC).", "Our DFT code, r²SCAN single point with band energies (4 atoms, 600 k-points, bands at 4 k-points): 4 s on 4 vCPUs (AMD EPYC).", "Our DFT code, r²SCAN DFPT Γ-point phonons, permittivity and Born charges with their ground state (4 atoms, 320 k-points, further k-points of its own for the field's response): 8 s on 4 vCPUs (Intel Xeon).", "pydefect, finite-size charge corrections, 27 runs: 2 to 4 s each on 4 vCPUs (AMD EPYC), summing to 70 s.", "Its runs, timed or not, include those on the perfect crystal, and any on an element, but not those behind its hull of competing phases."]}}